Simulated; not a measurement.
{"formula": "SrAuZn2Al", "space_group": "Imm2", "property": "surface energy and work function", "of": {"face": "(0 1 1)", "terminations": ["Sr, with Al at 1.01 Å beneath it as cut", "Zn, with Zn at 0.51 Å and Au at 1.47 Å beneath it as cut"]}, "method": {"name": "r²SCAN on a slab", "program": "dft", "known_error": "In our r²SCAN tests, work functions were 0.2 eV too low on average and up to 0.7 (37 faces of 16 crystals), and five elements' mean surface energies within 21% of measurement; compounds' are untested."}, "notes": ["The surface stress is rough: in our test on one face of a metal, it went from 0.8 to 1.9 N/m with the mesh and the thickness.", "The cut breaks 19.5 Sr–Zn (3.34 to 3.56 Å), 11.7 Zn–Al (2.62 to 3.06 Å), 7.8 Sr–Au (3.34 Å), 3.9 Au–Zn (2.65 Å) and 3.9 Sr–Al (3.52 Å) bonds per nm², for the two new faces together.", "The slab's two sides differ, so its energy and stress are their means, and any pair of numbers is in the order of the terminations.", "The slab is bare and stoichiometric. A learned potential (PET-OMat) chose its cut and starting positions, from which r²SCAN relaxed it, with its middle held. A reconstruction may have been missed, and no other thickness was tried.", "The values leave out spin–orbit coupling."], "structure": {"cell": {"a": 4.308, "b": 4.355, "c": 11.076}, "sites": [["Sr", "2a", 0, 0, 0], ["Au", "2a", 0, 0, 0.3805], ["Zn", "2a", 0, 0, 0.6193], ["Zn", "2b", 0, 0.5, 0.244], ["Al", "2b", 0, 0.5, 0.7503]], "relaxed_in": "r²SCAN", "starting_structure": "a calculated one from the Alexandria database", "slab": {"atoms": 20, "thickness_A": 16.2, "surface_cell": {"a": 4.31, "b": 6.33, "gamma": 70.1}}}, "values": {"mean_surface_energy_J_per_m2": 0.99, "work_function_eV": [2.33, 4.02], "mean_tensile_surface_stress_averaged_over_directions_N_per_m": -0.3, "outer_atoms_move_out_from_slab_middle_A": [{"Sr": -0.19}, {"Zn": -0.42}]}, "ground_state": {"method": "r²SCAN", "program": "dft", "energy_above_hull_meV_per_atom": 31, "magnetic_order": "none"}, "notes_on_the_results": {"notes": ["Another cut of this face gives 1.05 J/m², as the mean of its two sides."]}, "run_times": {"this_property": ["The learned potential PET-OMat, first guess at the structure, which DFT may not use (5 atoms): 8 s on 4 vCPUs (Intel Xeon).", "The learned potential PET-OMat, screening and relaxations of candidate slabs, 3 runs (at most 112 atoms): from 39 s (1 face) to 2.7 min (12 faces) on 16 vCPUs (AMD EPYC), summing to 4.2 min.", "r²SCAN relaxation in a fixed cell, 4 runs (cell with vacuum): from 15 s (15 atoms, 81 k-points, 4 steps) to 82 s (40 atoms, 36 k-points, 5 steps) on 16 vCPUs (AMD EPYC), summing to 3.2 min.", "r²SCAN single point, 6 runs: from 17 s (5 atoms, 2,704 k-points) to 72 s (30 atoms, 81 k-points, cell with vacuum) on 16 vCPUs (AMD EPYC), summing to 3.6 min.", "r²SCAN single point, 2 runs (5 atoms): 3.4 min (2,025 k-points) and 3.4 min (2,028 k-points) on 4 vCPUs (Intel Xeon).", "Together these used 3.4 vCPU-hours.", "These runs were for 4 cuts of its faces together."]}}